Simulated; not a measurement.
{"layers_of": "MeCp", "formula": "C6H7", "series": "Only the coverage changes.", "abbreviations": {"MeCp": "methylcyclopentadienyl, C6H7"}, "face": "Pt(111)", "about": "Part of a network of reactions for the thermal atomic layer deposition of Pt on itself. The slab was cut from the crystal at rev-vdW-DF2's lattice (a = 3.954 Å), and is 6.8 Å thick, with its lowest 50% of atoms held. In rev-vdW-DF2's tests of this slab with Cl, CO and an adatom, a finer k-mesh than the energies' moved an energy of adsorption by up to 0.02 eV (1.5%), a wider cell (where the site was the same) by 0.03 eV (1.7%), and more held layers by 0.04 eV (2.7%), where the percentages are of those energies' mean size.", "method": "Plane-wave PAW DFT in our DFT code. rev-vdW-DF2 made the structures and vibrations, from starts that learned potentials proposed, and r²SCAN+rVV10, optB88-vdW and RPBE are single points on those structures. optB88-vdW is close kin to rev-vdW-DF2, so their agreement shows little. RPBE has no dispersion, so it binds large fragments too weakly, to the slab and to each other. A star marks what is adsorbed. Energies are electronic, with no zero-point energy unless they say so. PET-MAD ran with D3 dispersion. The slab is Pt100, with its lowest 50 atoms held, in a cell of 1.69 nm² by 27.5 Å, with a dipole correction. Its k-mesh is 2×2 shifted for structures and 2×2 shifted for energies, which are extrapolated from a Gaussian smearing of 0.2 eV. Each energy had a search for lower electronic states. rev-vdW-DF2's also tested for a magnet, and the other methods have spin only where it found one. Each layer is the lowest that was found with every copy whole and touching the slab, and with no atom of the slab over about 1.8 Å from its site. It has to repeat with the cell, so an order that doesn't fit is missed. Copies may not come within bonding distance, of about 1.25 single bonds, except by metal, Si or B atoms, or as bare P. Nothing here tests a layer against breaking up, or against a compound of the film. The cell holds only a few copies, and some counts can't pack evenly in it. So where the binding jumps, and by how much, depends on the cell as well as on the ligand. ", "known_errors": ["Against 9 binding energies of H, O and small molecules on Ru, Rh and Ir, derived from measurements, the mean absolute error was 0.33 eV (29% of the mean size) in rev-vdW-DF2, 0.49 (43%) in r²SCAN+rVV10, 0.33 (29%) in optB88-vdW and 0.29 (25%) in RPBE. In rev-vdW-DF2, all of them were too strong. RPBE's error is mostly that of NH₃ and two alkanes, which it binds too weakly or not at all. In rev-vdW-DF2, 7 differences between them of over 0.2 eV (0.61 on average) were 25% off, and 100% had the right sign. So rev-vdW-DF2 missed our pass mark (0.2 eV and 25%, with differences under 50% off and 85% right in sign). Trends between faces are barely tested. No measured case had a halogen, a precursor or a large ligand, or was on Mo or a compound.", "Against the 7 densest layers seen in vacuum on Ru and Rh, the mean absolute error was 0.10 of a layer (17% of the mean size) in rev-vdW-DF2, 0.14 (23%) in r²SCAN+rVV10, 0.10 (17%) in optB88-vdW and 0.08 (14%) in RPBE. Ours end where one more molecule binds by under 30 kT, partly at assumed temperatures, and Cl's and Br's were 56% and 31% too dense in rev-vdW-DF2, though slow sticking may limit the measured ones. Against 2 measured falls of binding with coverage on Ru, the mean absolute error was 0.18 eV (41% of the mean size) in rev-vdW-DF2, 0.15 (34%) in r²SCAN+rVV10, 0.18 (40%) in optB88-vdW and 0.07 (16%) in RPBE. So rev-vdW-DF2 met our pass mark (20% in the layers, and 0.2 eV and 50% in the falls). No measured case was of a large ligand, or on Mo or a compound.", "For 42 random fragments and faces, a search twice as long from another seed differed by 0.010 eV a copy on average over 216 counts (4% of their mean change with coverage), and 0.24 at worst, where no atom of the slab had moved by over 0.8 Å. Where one had, it was 0.037 eV a copy on average over 69 counts (11% of their mean change with coverage), and 0.23 at worst.", "In 54 random cases with no spin in the narrower cells, VASP's r²SCAN+rVV10 gave the changes in a copy's mean energy with coverage within 0.011 eV of this program's on average (2.4% of their mean size), and 0.05 eV at worst."], "search": "At each count the learned potential PET-MAD began 80 to 96 relaxations, of ordered and random arrangements and of changes to the lowest. Another learned potential also ranked the lowest, with short anneals. DFT relaxed up to 5 of each count, and a lower one may exist.", "reaction": "6 CH4(g) → (MeCp)* + 8.5 H2(g)", "how_to_read": "A further copy's energy is the mean for those added since the row before. Structures have z from the clean slab's highest atom, and leave out H. Distances between copies leave out H.", "clean_face_in_rev-vdW-DF2": {"sides_Å": [[13.98, 0.0], [-6.99, 12.11]], "repeats_of_its_smallest_cell": 25, "work_function_eV": 5.94, "highest_atoms_Å": "Pt 1.40 0.81 -2.29; Pt 0.00 3.23 -2.29; Pt -1.39 5.65 -2.29; Pt -2.79 8.07 -2.29; Pt -4.19 10.49 -2.29; Pt 4.20 0.81 -2.29; Pt 2.80 3.23 -2.29; Pt 1.40 5.65 -2.29; Pt 0.00 8.07 -2.29; Pt -1.39 10.49 -2.29; Pt 6.99 0.81 -2.29; Pt 5.59 3.23 -2.29; Pt 4.20 5.65 -2.29; Pt 2.80 8.07 -2.29; Pt 1.40 10.49 -2.29; Pt 9.79 0.81 -2.29; Pt 8.39 3.23 -2.29; Pt 6.99 5.65 -2.29; Pt 5.60 8.07 -2.29; Pt 4.20 10.49 -2.29; Pt 12.58 0.80 -2.29; Pt 11.19 3.23 -2.29; Pt 9.79 5.65 -2.29; Pt 8.39 8.07 -2.29; Pt 6.99 10.49 -2.29; Pt 0.00 0.00 0.00; Pt -1.39 2.42 0.00; Pt -2.79 4.84 0.00; Pt -4.19 7.26 0.00; Pt -5.59 9.68 0.00; Pt 2.80 0.00 0.00; Pt 1.40 2.42 0.00; Pt 0.00 4.84 0.00; Pt -1.39 7.26 0.00; Pt -2.79 9.68 0.00; Pt 5.60 0.00 0.00; Pt 4.20 2.42 0.00; Pt 2.80 4.84 0.00; Pt 1.40 7.26 0.00; Pt 0.00 9.68 0.00; Pt 8.39 0.00 0.00; Pt 6.99 2.42 0.00; Pt 5.60 4.84 0.00; Pt 4.20 7.26 0.00; Pt 2.80 9.68 0.00; Pt 11.19 0.00 0.00; Pt 9.79 2.42 0.00; Pt 8.39 4.84 0.00; Pt 6.99 7.26 0.00; Pt 5.60 9.68 0.00"}, "layers": [{"copies": 1, "per_nm²": 0.6, "each_further_copy_eV": {"rev-vdW-DF2": 4.28, "r²SCAN+rVV10": 4.7, "optB88-vdW": 4.38, "RPBE": 6.65, "range": "2.37 eV, 47% of their mean size (0.42 eV without RPBE)", "signs": "agree"}, "in_rev-vdW-DF2": {"copies_by_their_bonds": {"C to 1 Pt (×5)": 1}, "bonds_to_the_slab_Å": {"C–Pt": "2.08 to 2.20"}, "mean_bader_charge_e": 0.15, "work_function_eV": 5.12, "largest_move_of_a_slab_atom_Å": 0.24, "structure_Å": "C 5.98 4.17 2.96; C 5.39 5.21 2.03; C 3.87 5.37 2.06; C 3.63 6.82 2.17; C 4.87 7.53 2.17; C 6.01 6.60 2.07"}}, {"copies": 2, "per_nm²": 1.2, "each_further_copy_eV": {"rev-vdW-DF2": 4.6, "r²SCAN+rVV10": 5.02, "optB88-vdW": 4.7, "RPBE": 6.95, "range": "2.35 eV, 44% of their mean size (0.42 eV without RPBE)", "signs": "agree"}, "mean_of_all_copies_eV": {"rev-vdW-DF2": 4.44, "r²SCAN+rVV10": 4.86, "optB88-vdW": 4.54, "RPBE": 6.8}, "in_rev-vdW-DF2": {"copies_by_their_bonds": {"C to 1 Pt (×5)": 2}, "bonds_to_the_slab_Å": {"C–Pt": "2.11 to 2.19"}, "to_the_nearest_other_copy_Å": "4.22", "mean_bader_charge_e": 0.13, "work_function_eV": 4.45, "largest_move_of_a_slab_atom_Å": 0.17, "structure_Å": "C 4.21 7.82 3.06; C 4.20 6.65 2.09; C 5.38 5.73 2.14; C 4.94 4.36 2.19; C 3.46 4.37 2.19; C 3.02 5.73 2.14; C 14.46 -0.28 3.06; C 13.45 0.30 2.09; C 13.24 1.78 2.14; C 11.84 2.09 2.18; C 11.10 0.80 2.18; C 12.06 -0.26 2.14"}}, {"copies": 3, "per_nm²": 1.8, "each_further_copy_eV": {"rev-vdW-DF2": 4.59, "r²SCAN+rVV10": 5.01, "optB88-vdW": 4.65, "RPBE": 7.17, "range": "2.58 eV, 48% of their mean size (0.42 eV without RPBE)", "signs": "agree"}, "mean_of_all_copies_eV": {"rev-vdW-DF2": 4.49, "r²SCAN+rVV10": 4.91, "optB88-vdW": 4.58, "RPBE": 6.93}, "in_rev-vdW-DF2": {"copies_by_their_bonds": {"C to 1 Pt (×5)": 3}, "bonds_to_the_slab_Å": {"C–Pt": "2.08 to 2.20"}, "to_the_nearest_other_copy_Å": "3.93 to 3.95", "mean_bader_charge_e": 0.02, "work_function_eV": 4.11, "largest_move_of_a_slab_atom_Å": 0.29, "structure_Å": "C 10.18 6.57 2.99; C 9.59 7.60 2.04; C 8.08 7.76 2.07; C 7.84 9.21 2.18; C 9.07 9.92 2.18; C 10.21 8.99 2.08; C 0.64 7.26 2.94; C 1.84 7.27 2.00; C 2.73 8.50 2.05; C 4.10 7.99 2.18; C 4.11 6.56 2.19; C 2.73 6.04 2.06; C 7.43 3.05 2.94; C 6.80 2.04 2.01; C 7.39 0.63 2.06; C 6.22 -0.27 2.18; C 5.01 0.48 2.18; C 5.28 1.92 2.06"}}, {"copies": 4, "per_nm²": 2.4, "each_further_copy_eV": {"rev-vdW-DF2": 4.93, "r²SCAN+rVV10": 5.38, "optB88-vdW": 5.01, "RPBE": 7.55, "range": "2.62 eV, 46% of their mean size (0.45 eV without RPBE)", "signs": "agree"}, "mean_of_all_copies_eV": {"rev-vdW-DF2": 4.6, "r²SCAN+rVV10": 5.02, "optB88-vdW": 4.69, "RPBE": 7.08}, "in_rev-vdW-DF2": {"copies_by_their_bonds": {"C to 1 Pt (×5)": 4}, "bonds_to_the_slab_Å": {"C–Pt": "2.07 to 2.25"}, "to_the_nearest_other_copy_Å": "3.60 to 3.93", "mean_bader_charge_e": -0.03, "work_function_eV": 3.75, "largest_move_of_a_slab_atom_Å": 0.3, "structure_Å": "C -2.38 0.91 2.97; C -1.32 1.71 2.27; C -1.33 3.14 2.19; C 0.04 3.67 2.06; C 0.94 2.45 2.00; C 0.07 1.21 2.10; C 10.15 6.55 2.97; C 9.57 7.58 2.02; C 8.06 7.76 2.07; C 7.83 9.21 2.19; C 9.07 9.91 2.19; C 10.20 8.97 2.07; C 0.67 7.34 2.97; C 1.84 7.29 2.01; C 2.73 8.53 2.04; C 4.11 8.01 2.17; C 4.12 6.58 2.19; C 2.74 6.06 2.07; C 7.39 3.05 2.95; C 6.77 2.03 2.01; C 7.35 0.62 2.07; C 6.19 -0.28 2.20; C 4.98 0.47 2.18; C 5.25 1.91 2.06"}}, {"copies": 5, "per_nm²": 3.0, "each_further_copy_eV": {"rev-vdW-DF2": 7.23, "r²SCAN+rVV10": 7.8, "optB88-vdW": 7.21, "RPBE": 10.09, "range": "2.88 eV, 36% of their mean size (0.59 eV without RPBE)", "signs": "agree"}, "mean_of_all_copies_eV": {"rev-vdW-DF2": 5.13, "r²SCAN+rVV10": 5.58, "optB88-vdW": 5.19, "RPBE": 7.68}, "in_rev-vdW-DF2": {"copies_by_their_bonds": {"C to 1 Pt (×5)": 3, "C to 1 Pt (×3)": 1, "C to 1 Pt (×4)": 1}, "bonds_to_the_slab_Å": {"C–Pt": "2.06 to 2.24"}, "to_the_nearest_other_copy_Å": "3.02 to 3.32", "mean_bader_charge_e": -0.06, "work_function_eV": 3.6, "largest_move_of_a_slab_atom_Å": 0.31, "structure_Å": "C 10.23 1.58 4.14; C 9.28 2.31 3.25; C 9.67 3.31 2.23; C 8.43 4.12 1.99; C 7.34 3.10 2.24; C 7.92 2.20 3.23; C 4.28 3.54 3.34; C 4.25 4.81 2.53; C 3.06 5.54 2.18; C 3.45 6.96 2.07; C 4.88 7.04 2.12; C 5.39 5.64 2.25; C -3.66 6.88 3.05; C -4.35 7.75 2.02; C -5.88 7.83 2.04; C -6.20 9.26 2.15; C -5.00 10.04 2.13; C -3.82 9.17 2.02; C -0.52 4.54 3.20; C -0.11 3.57 2.10; C 1.25 2.97 2.18; C 1.20 1.55 2.17; C -0.18 1.08 2.03; C -1.01 2.35 1.94; C 3.04 10.23 3.08; C 1.93 10.25 2.03; C 0.80 9.30 2.14; C -0.44 9.99 2.19; C -0.24 11.45 2.08; C 1.25 11.60 1.92"}}, {"copies": 7, "per_nm²": 4.1, "each_further_copy_eV": {"rev-vdW-DF2": 7.55, "r²SCAN+rVV10": 8.42, "optB88-vdW": 7.23, "RPBE": 9.3, "range": "2.07 eV, 25% of their mean size (1.19 eV without RPBE)", "signs": "agree"}, "mean_of_all_copies_eV": {"rev-vdW-DF2": 5.82, "r²SCAN+rVV10": 6.39, "optB88-vdW": 5.77, "RPBE": 8.14}, "in_rev-vdW-DF2": {"copies_by_their_bonds": {"C to 1 Pt": 3, "C to 1 Pt (×3)": 2, "C to 1 Pt (×5)": 2}, "bonds_to_the_slab_Å": {"C–Pt": "2.05 to 2.28"}, "to_the_nearest_other_copy_Å": "3.05 to 3.32", "mean_bader_charge_e": -0.06, "work_function_eV": 3.94, "largest_move_of_a_slab_atom_Å": 0.37, "structure_Å": "C 12.96 1.15 5.58; C 12.81 1.97 4.33; C 13.55 3.20 4.09; C 13.14 3.74 2.92; C 12.14 2.86 2.30; C 11.98 1.75 3.27; C 4.50 10.29 4.20; C 4.76 9.20 3.23; C 4.12 8.00 3.16; C 4.80 7.11 2.22; C 6.15 7.75 2.02; C 5.87 9.21 2.28; C -2.44 5.63 5.36; C -3.11 6.43 4.29; C -2.64 6.77 3.05; C -3.60 7.68 2.38; C -4.71 7.80 3.35; C -4.41 7.07 4.46; C 1.46 6.79 5.35; C 2.02 5.88 4.29; C 3.10 4.93 4.50; C 3.32 4.24 3.35; C 2.33 4.67 2.32; C 1.60 5.77 3.00; C 1.03 12.21 4.58; C 0.93 11.36 3.35; C 0.13 10.26 3.20; C 0.64 9.39 2.14; C 2.03 9.91 1.88; C 1.94 11.36 2.26; C 6.30 1.90 2.82; C 7.12 2.82 1.95; C 8.64 2.86 2.04; C 8.99 4.27 2.17; C 7.82 5.08 2.15; C 6.61 4.25 2.00; C -2.98 11.09 2.97; C -4.13 11.66 2.20; C -4.34 13.07 2.11; C -5.74 13.41 1.99; C -6.47 12.10 1.95; C -5.44 10.99 2.06"}}], "denser_layers": "With 8 copies PET-MAD's relaxations left no such layer: two copies came within bonding distance (28 starts); a copy rose out of contact with the slab (3 starts); a copy broke up (1 start). DFT didn't try that count. So the last row is where the search ended, and a real layer may saturate before or after it.", "whether_the_methods_agree_on_further_copies": {"margin_eV": 0.05, "on_each_member's_sign": {"agree": 6, "disagree": 0}, "on_each_pair's_order": {"agree": 13, "disagree": 1, "too_close_to_tell": 1}}, "run_times": ["a search for a fragment's layers with the learned potential PET-MAD (217 atoms): 2,943 s on 16 vCPUs (Intel Xeon).", "anneals by molecular dynamics, and relaxations with a learned potential, and not DFT, 6 runs (113 to 191 atoms): 105 to 155 s each on one shared H100.", "relaxations with a learned potential, and not DFT, 6 runs (113 to 191 atoms): 1 to 3 s each on one shared H100.", "rev-vdW-DF2 relaxation of a slab in our DFT code, 27 runs (100 to 191 atoms): 124 to 1,480 s each on 16 vCPUs (AMD EPYC, Intel Xeon).", "rev-vdW-DF2 single point on a slab in our DFT code, with a search for lower electronic states, 8 runs (100 to 191 atoms): 143 to 1,433 s each on 16 vCPUs (AMD EPYC, Intel Xeon).", "r²SCAN+rVV10 single point on a slab in our DFT code, with a search for lower electronic states, 7 runs (100 to 191 atoms): 306 to 845 s each on 16 vCPUs (AMD EPYC, Intel Xeon).", "optB88-vdW single point on a slab in our DFT code, with a search for lower electronic states, 7 runs (100 to 191 atoms): 60 to 342 s each on 16 vCPUs (AMD EPYC, Intel Xeon).", "RPBE single point on a slab in our DFT code, with a search for lower electronic states, 7 runs (100 to 191 atoms): 90 to 182 s each on 16 vCPUs (AMD EPYC, Intel Xeon)."]}